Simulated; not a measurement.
{"formula": "CrThSe3", "space_group": "Pnma", "property": "refractive index and optical absorption", "method": {"name": "r²SCAN by independent particles, moved to HSE06's gap, without excitons, local fields, phonons or spin–orbit coupling", "program": "dft", "known_error": "We have no test on magnets, and in our tests on 54 other crystals with direct gaps over 1.2 eV, it missed the refractive index measured below the gap by 3% on average."}, "notes": ["HSE06 can open a false gap in a magnetic chalcogenide, pnictide or intermetallic compound of V, Cr, Fe, Co or Ni that is really a metal, or make a real gap far too wide: in one of our tests three times the measured one.", "The onsets share the error of HSE06's gap. In our tests on 44 magnetic insulators of 3d metals, HSE06 missed the measured gap, mostly an edge of absorption, by 0.7 eV on average, and was usually too wide.", "Coordinates of k are in the reciprocal axes of the conventional cell.", "The remaining notes are on the crystal's structure and ground state.", "r²SCAN can choose the wrong magnetic order, or give one to a crystal that really has none.", "r²SCAN puts the magnetic metals Cr, Fe and Co too low in energy beside many of their compounds, so this crystal's energy above the hull may be too high."], "caution": "Some of these results are doubtful; see the notes after them.", "values": {"refractive_index_at_long_wavelengths": 2.95, "electronic_permittivity": 8.69, "refractive_index_at_589_nm": 3.6, "refractive_index_at_589_nm_by_polarisation": {"along a": 3.82, "along b": 3.23, "along c": 3.76}, "birefringence_at_long_wavelengths": 0.173, "birefringence_at_589_nm": 0.592, "abbe_number": null, "onset_of_direct_absorption_at_1_per_μm_eV": 1.94, "onset_above_band_gap_eV": 0.32, "onset_of_direct_absorption_at_10_per_μm_eV": 2.09, "direct_absorption_at_589_nm_per_μm": 11, "efficiency_of_an_ideal_solar_cell_0.5_μm_thick_by_direct_absorption_percent": 19.6}, "structure": {"cell": {"a": 7.791, "b": 9.353, "c": 6.545}, "sites": [["Cr", "4a", 0, 0, 0], ["Th", "4c", 0.1213, 0.25, 0.448], ["Se", "4c", 0.4587, 0.25, 0.6428], ["Se", "8d", 0.1677, 0.5579, 0.6714]], "relaxed_in": "r²SCAN", "starting_structure": "a calculated one from the Materials Project"}, "ground_state": {"method": "r²SCAN", "program": "dft", "energy_above_hull_meV_per_atom": 3, "magnetic_order": "ferromagnetic"}, "notes_on_the_results": {"notes": ["Every transition is moved up by 1.36 eV, which makes the least direct gap 1.83 eV, as in HSE06. The band gap in HSE06 is 1.62 eV, and without phonons nothing is absorbed between the two.", "The transition across r²SCAN's least direct gap, at a point near k = (0, 0, 0.33), is forbidden or nearly so: its Kane energy 2|p|²/m is under 0.01 eV. The first transition at that point whose mean Kane energy is 1 eV or more lies 2.32 eV higher.", "Some polarisation reaches 1 per μm at 1.93 eV, and at 2.12 eV all of them do, a spread of 0.19 eV. By axis, it is first reached at 1.93 eV along a, 2.12 eV along b and 1.94 eV along c.", "Up to 9 eV, the mean ε₂, smoothed by 0.1 eV, has a peak of 11 at 5.7 eV.", "Light of 589 nm lies above the direct gap, so the index there is the real part of a complex one, which we haven't tested and which can change fast with the wavelength. The mean index doesn't rise from 656 nm to 486, where it is 3.45 and 3.36, so it has no Abbe number.", "Sunlight (AM1.5G) offers 25.0 mA/cm² above the band gap of 1.62 eV, of which a film 500 nm thick on a mirror, with no reflection at its front, absorbs 16.3 by direct transitions. With only the radiative loss of a perfect absorber with that gap, a film's efficiency would be 19.6%. That is as uncertain as the absorption near the edge.", "The shift exceeds the gap that it corrects, so the strength of the absorption near the edge is uncertain. Where that absorption is strong, the index is uncertain too, even at long wavelengths. In a magnet one shift for all transitions is crude, and those within an ion's own shell, which colour many such crystals, are missing.", "The remaining notes are on the crystal's structure and ground state.", "Learned potentials relaxed some other structures of this formula and put them higher, and DFT didn't calculate them, so one may still be lower.", "Without a U, the gap in r²SCAN of a compound with moments on an open d shell can be several times too narrow."]}, "run_times": {"this_property": ["HSE06 single point with band energies (20 atoms, 16 k-points, bands at 4 k-points, spin-polarised): 82 s on 16 vCPUs (AMD EPYC).", "r²SCAN single point with independent-particle optics (20 atoms, 128 k-points, 312 bands, k·p interpolation between the k-points, spin-polarised): 2.8 min on 16 vCPUs (AMD EPYC).", "r²SCAN single point with independent-particle optics (20 atoms, 128 k-points, 1 k-point for the optics, 93 empty bands, spin-polarised): 1.9 min on 16 vCPUs (AMD EPYC).", "Together these used 96 vCPU-minutes."]}}